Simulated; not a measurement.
{"formula": "Sr2ZnAl3", "space_group": "Cm", "property": "surface energy and work function", "of": {"face": "(0 1 0)", "termination": "Sr2ZnAl3, with Sr2ZnAl3 at 2.36 Å beneath it as cut"}, "method": {"name": "r²SCAN on a slab", "program": "dft", "known_error": "In our r²SCAN tests, work functions were 0.2 eV too low on average and up to 0.7 (37 faces of 16 crystals), and five elements' mean surface energies within 21% of measurement; compounds' are untested."}, "notes": ["The surface stress is rough: in our test on one face of a metal, it went from 0.8 to 1.9 N/m with the mesh and the thickness.", "The cut breaks 19.1 Sr–Al (3.23 to 3.57 Å), 6.4 Sr–Zn (3.25 to 3.55 Å), 3.2 Al–Al (2.76 Å), 3.2 Sr–Sr (3.94 Å) and 3.2 Zn–Al (2.72 Å) bonds per nm², for the two new faces together.", "The slab is bare and stoichiometric. A learned potential (PET-OMat) chose its cut and starting positions, from which r²SCAN relaxed it. A reconstruction may have been missed, and no other thickness was tried."], "structure": {"cell": {"a": 11.138, "b": 4.716, "c": 7.862, "beta": 134.24}, "sites": [["Sr", "2a", 0, 0, 0], ["Sr", "2a", 0.1045, 0, 0.6078], ["Zn", "2a", 0.3862, 0, 0.57], ["Al", "2a", 0.3915, 0, 0.2116], ["Al", "2a", 0.7121, 0, 0.0287], ["Al", "2a", 0.7172, 0, 0.3987]], "relaxed_in": "r²SCAN", "starting_structure": "a calculated one from the Alexandria database", "slab": {"atoms": 30, "thickness_A": 11.8, "surface_cell": {"a": 7.86, "b": 7.98, "gamma": 89.3}}}, "values": {"surface_energy_J_per_m2": 0.9, "work_function_eV": 3.3, "tensile_surface_stress_averaged_over_directions_N_per_m": 1.0, "outer_atoms_move_out_from_slab_middle_A": {"Sr": 0.2, "Zn": -0.18, "Al": {"least": -0.1, "greatest": 0.0}}}, "ground_state": {"method": "r²SCAN", "program": "dft", "energy_above_hull_meV_per_atom": 13, "magnetic_order": "none"}, "run_times": {"this_property": ["The learned potential PET-OMat, first guess at the structure, which DFT may not use (6 atoms): 8 s on 4 vCPUs (AMD EPYC).", "The learned potential PET-OMat, screening and relaxations of candidate slabs, 3 runs (at most 112 atoms): from 18 s (1 face) to 1.8 min (16 faces) on 16 vCPUs, summing to 2.6 min.", "r²SCAN relaxation in a fixed cell, 3 runs (cell with vacuum): from 13 s (18 atoms, 64 k-points, 4 steps) to 41 s (30 atoms, 25 k-points, 5 steps) on 16 vCPUs, summing to 83 s.", "r²SCAN single point, 6 runs: from 16 s (6 atoms, 1,372 k-points) to 52 s (18 atoms, 144 k-points, cell with vacuum) on 16 vCPUs, summing to 3.9 min.", "Together these used 2.1 vCPU-hours.", "These runs were for 3 cuts of its faces together."]}}